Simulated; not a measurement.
{"formula": "CsTl2PuCl6", "space_group": "P2_1/c", "property": "Bader charges", "method": {"name": "r²SCAN+U (U = 1 eV on Pu), with Bader's analysis of the density", "program": "our DFT code", "known_error": "In our tests on over 100 crystals, our DFT code's and VASP's mean charges of an element differed by 0.01 e in the median, and by about 0.3 e at most, in perchlorates, where our DFT code's match a calculation with all the electrons."}, "notes": ["A Bader charge is not an oxidation state: in a salt it's usually smaller, and in an alloy it also counts how the atoms share the space.", "Our own script averages the atoms' charges, and gives any maximum of the density on a bond between two like atoms of a non-metal or metalloid to those atoms.", "The values leave out spin–orbit coupling.", "The remaining notes are on the crystal's structure and ground state.", "With spin–orbit coupling a gap in r²SCAN+U is usually too narrow, so it needn't be nearer the real one than the gap without.", "r²SCAN+U can choose the wrong magnetic order, or give one to a crystal that really has none."], "caution": "The crystal's structure or ground state is in some doubt; see the notes after the results.", "structure": {"cell": {"a": 7.551, "b": 8.706, "c": 12.727, "beta": 121.68}, "sites": [["Cs", "2a", 0, 0, 0], ["Tl", "4e", 0.2038, 0.0566, 0.7267], ["Pu", "2d", 0.5, 0, 0.5], ["Cl", "4e", 0.1597, 0.1497, 0.4711], ["Cl", "4e", 0.2338, 0.7445, 0.8858], ["Cl", "4e", 0.4331, 0.1092, 0.2811]], "relaxed_in": "r²SCAN+U (U = 1 eV on Pu)", "starting_structure": "a calculated one from the Alexandria database"}, "values": {"mean_charges_e": {"Cs": 0.89, "Tl": 0.76, "Pu": 2.06, "Cl": -0.75}, "mean_basin_volumes_Å3": {"Cs": 39.9, "Tl": 33.9, "Pu": 20.5, "Cl": 35.4}}, "ground_state": {"method": "r²SCAN+U", "program": "our DFT code", "energy_above_hull_meV_per_atom": 28, "magnetic_order": "ferromagnetic", "kind_of_order_is_decided_in_this_method": false}, "notes_on_the_results": {"notes": ["The basins leave out 4% of the cell, where the density is under 0.001 electrons per bohr³.", "The remaining notes are on the crystal's structure and ground state.", "The ground state's moments on plutonium are the spins alone, without the orbital moments that spin–orbit coupling brings. The real moments on plutonium, and their order, may be quite different, or they may vanish.", "The magnetic order is undecided, since the lowest states are too close to rank with confidence. The spins lie 7.6 Å or more apart and hardly couple, so they would be paramagnetic at all but the lowest temperatures."]}, "run_times": {"this_property": ["Our DFT code, r²SCAN+U single point with Bader charges (20 atoms, 60 k-points, spin-polarised): 2.0 min on 16 vCPUs (Intel Xeon)."]}}